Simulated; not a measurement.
{"formula": "NH4AlBr4", "space_group": "I4_1/a", "property": "spin–orbit splittings at the band edges", "method": {"name": "r²SCAN with spin–orbit coupling", "program": "dft", "known_error": "In our tests on 11 semiconductors with no atom heavier than tellurium, r²SCAN's split-off energies were typically 5% under the measured ones (in Carrier and Wei, arXiv:cond-mat/0403409), while its gaps are usually too narrow, and its spin splittings have had only one test against measurement (Sakano et al., arXiv:1205.3005)."}, "notes": ["The bands, and so the gap, were made self-consistent with spin–orbit coupling, with no atom moved.", "The crystal has an inversion, which with time reversal keeps every level twofold, so no band's spins are split.", "Coordinates of k are in the reciprocal axes of the conventional cell.", "The remaining notes are on the crystal's structure and ground state.", "In a crystal of molecules, the gap in r²SCAN+rVV10 was typically 35 to 45% narrower than by G₀W₀ in our tests."], "caution": "The crystal's structure or ground state is in some doubt; see the notes after the results.", "structure": {"origin_choice": 2, "cell": {"a": 6.994, "c": 16.636}, "sites": [["N", "4a", 0, 0.25, 0.125], ["H", "16f", 0.0862, 0.1654, 0.0899], ["Al", "4b", 0, 0.25, 0.625], ["Br", "16f", 0.1249, 0.4909, 0.7046]], "relaxed_in": "r²SCAN+rVV10", "starting_structure": "a calculated one, made by putting other elements into a structure from the Materials Project or the Crystallography Open Database and relaxing it with the learned potential PET-OMat"}, "values": {"r²SCAN_gap_without_the_coupling_eV": 4.67, "r²SCAN_gap_with_the_coupling_eV": 4.62, "valence_top_at": "near k = (0.17, 0.12, 0.04)", "conduction_bottom_at": "Γ", "valence_spin_splitting_meV": 0, "valence_spin_splitting_coefficient_α_eV_Å": 0, "conduction_spin_splitting_meV": 0, "conduction_spin_splitting_coefficient_α_eV_Å": 0}, "ground_state": {"method": "r²SCAN+rVV10", "program": "dft", "energy_above_hull_meV_per_atom": 0, "magnetic_order": "none"}, "notes_on_the_results": {"notes": ["Without the coupling, neither edge is a threefold level that lies clear of the other bands, so no split-off energy is given.", "The remaining notes are on the crystal's structure and ground state.", "The crystal's relaxation moved far from the starting structure."]}, "run_times": {"this_property": ["r²SCAN single point (20 atoms, 32 k-points): 17 s on 4 vCPUs (Intel Xeon).", "r²SCAN single point (20 atoms, 128 k-points): 7 s on 16 vCPUs (Intel Xeon).", "r²SCAN single point with band energies (20 atoms, 32 k-points, bands at 35 k-points): 7 s on 16 vCPUs (Intel Xeon).", "r²SCAN single point with band energies (20 atoms, 32 k-points, bands at 13 k-points): 15 s on 4 vCPUs (Intel Xeon).", "r²SCAN+SOC single point with band energies (20 atoms, 32 k-points, with a search for the band edges over many further k-points): 17 s on 16 vCPUs (Intel Xeon).", "Together these used 10 vCPU-minutes."]}}